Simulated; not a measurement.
{"formula": "Ca2Ag2Ga3", "space_group": "C2/m", "property": "orbital make-up of the electronic states", "method": {"name": "r²SCAN, with Löwdin's projections of the states", "program": "our DFT code", "known_error": "In our tests on 61 crystals, our DFT code and VASP agreed within 0.05 eV on a centre and 1 point on a share nine times in ten, but another choice of orbitals often changes a share by 10 to 60% of itself, and typically moves a centre by 0.1 eV, or by 0.3 for an early metal's d and 0.7 for a metal's p."}, "notes": ["Our DFT code projects the states on free atoms' orbitals, made orthogonal by Löwdin's method, and our own script averages over energy, so counts and shares are approximate.", "A shell's centre is the mean energy of the middle 80% of its filled states, over all its element's atoms, and its marks are the means around their 10% and 90% points. Its count includes its share of the bonds, so a formally empty shell has one too.", "Energies are from the Fermi level, and states are counted down to −12 eV, or −17 for Ga 4s and Ga 4p. A shell may have gaps between its marks, so its centre is a mean and needn't be a level. Weight in a distant band can pull a mark far out, and the centre too.", "Densities of states are of both spins, and are converged to about 5%, except beside narrow peaks and in dips. Those at the Fermi level are averaged over about 0.1 eV, so beside a steep edge they take in its tail.", "The rest of the states lies in shells that aren't named, such as most elements' outer s, or in no orbital, as between the atoms. Most metals' empty p shells aren't projected on, so their neighbours' counts and shares take in part of that weight.", "The empty d shell of Ca is projected on for the shares, and not for the counts.", "The d shell of Ca is wide enough to take in part of the neighbours' states, so its weight at the Fermi level can be too high."], "structure": {"cell": {"a": 10.584, "b": 4.519, "c": 6.8, "beta": 115.45}, "sites": [["Ca", "4i", 0.3435, 0, 0.2325], ["Ag", "4i", 0.3663, 0, 0.7636], ["Ga", "2a", 0, 0, 0], ["Ga", "4i", 0.0963, 0, 0.427]], "relaxed_in": "r²SCAN", "starting_structure": "a calculated one from the Alexandria database"}, "values": {"filled_shells": {"Ag 4d": {"electrons_per_atom": 9.8, "centre_eV": -5.33, "lower_mark_eV": -5.9, "upper_mark_eV": -4.5}, "Ga 4s": {"electrons_per_atom": 1.3, "centre_eV": -6.42, "lower_mark_eV": -8.9, "upper_mark_eV": -1.8}, "Ga 4p": {"electrons_per_atom": 2.7, "centre_eV": -2.67, "lower_mark_eV": -6.6, "upper_mark_eV": -0.4}}, "states_at_the_fermi_level_per_eV_per_atom": 0.4, "mean_states_per_eV_per_atom_in_ranges_from_the_fermi_level": {"−1.5 to 0 eV": 0.42, "−0.3 to 0 eV": 0.4, "0 to 0.3 eV": 0.46, "0 to 1.5 eV": 0.39}, "shares_at_the_fermi_level_percent": {"Ga 4p": 47, "Ca 3d": 31, "Ga 4s": 5, "Ag 4d": 4, "the rest": 13}, "states_at_the_fermi_level_per_eV_per_atom_of_its_element": {"Ca 3d": 0.43, "Ag 4d": 0.055, "Ga 4s": 0.045, "Ga 4p": 0.44}}, "ground_state": {"method": "r²SCAN", "program": "our DFT code", "energy_above_hull_meV_per_atom": 92, "magnetic_order": "none"}, "notes_on_the_results": {"notes": ["Within 1.5 eV of the Fermi level the density of states, per eV and atom and averaged over about 0.1 eV, is highest (0.54) at −0.75 eV. Within 1.5 eV of the Fermi level it is lowest (0.32) at +1.45 eV."]}, "run_times": {"this_property": ["Our DFT code, r²SCAN single point with density of states, 2 runs (7 atoms, 486 k-points, 2,816-point k-mesh for the density of states): 23 to 25 s each on 16 vCPUs (AMD EPYC).", "Of these, the runs added for the analysis of the shells (methods run: r²SCAN) used 6.7 vCPU-minutes.", "Of these, the runs added for the analysis of the Fermi level (methods run: r²SCAN) used 6.1 vCPU-minutes.", "A calculation may also rest on runs that weren't added for it."]}}